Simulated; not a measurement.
{"formula": "Nb3CSe3", "space_group": "P2_1/m", "property": "optical response and colour of a metal", "method": {"name": "r²SCAN", "program": "dft", "known_error": "In our tests on 21 metals, its reflectance near 633 nm missed the measured one by 4 percentage points in the median, but by 19 to 28 in copper, TiN and AuAl₂, and in an earlier test by 38 in VN."}, "notes": ["The spectrum is that of independent particles, without local fields or spin–orbit coupling. The free electrons' damping isn't calculated, but taken as 0.1 eV. The transitions between bands are smeared by 0.1 eV, and their lifetimes, which would smooth peaks and dips, are left out.", "A reflectance is a flat surface's at normal incidence, and the colour is that of its mirror reflection in daylight. They and ε are means over polarisations. The film is free-standing and has that mean ε, and the sunlight is AM1.5G. The sphere is far smaller than the wavelength, and a value for a range is a mean over photon energy. The dip is the lowest clear local minimum from 390 to 750 nm, and its place is only rough.", "The lowest plasmon is taken as the first energy at which ε₁ rises through zero with an ε₂ under 2, or under 5 if that zero is sharp. The strongest peak of energy loss can lie far higher. Over 8 eV ε₁ often grazes zero, so the plasmon can be many eV wide, and another zero could have counted. Its energy hasn't been tested against measurement."], "structure": {"cell": {"a": 7.32, "b": 3.41, "c": 10.114, "beta": 90.56}, "sites": [["Nb", "2e", 0.0862, 0.25, 0.3943], ["Nb", "2e", 0.1281, 0.25, 0.8269], ["Nb", "2e", 0.694, 0.25, 0.3727], ["C", "2e", 0.11, 0.25, 0.6096], ["Se", "2e", 0.1312, 0.25, 0.1255], ["Se", "2e", 0.6175, 0.25, 0.6261], ["Se", "2e", 0.6173, 0.25, 0.1249]], "relaxed_in": "r²SCAN", "starting_structure": "a calculated one from the Alexandria database"}, "values": {"unscreened_plasma_energy_of_free_electrons_eV": 2.42, "least_unscreened_plasma_energy_over_polarisations_eV": 1.3, "polarisation_of_plasmon_and_onset": "in the direction in which the crystal conducts best", "lowest_plasmon_eV": 21.46, "interband_onset_eV": null, "reflectance_percent": {"450 nm": 37, "550 nm": 47, "633 nm": 51, "650 nm": 51}, "permittivity_at_633_nm": {"ε1": 2.8, "ε2": 19}, "dip_in_reflectance": {"wavelength_nm": 420, "reflectance_percent": 34}, "interband_ε2": {"0.5 eV": 29, "0.75 eV": 28, "1 eV": 21, "1.25 eV": 19, "1.5 eV": 23, "2 eV": 18, "3 eV": 9.7, "5 eV": 12}, "colour_CIELAB": {"L*": 74, "a*": -1, "b*": 11, "C*": 11}, "sunlight_absorbed_by_an_opaque_piece_percent": 51, "daylight_through_a_10_nm_film_percent": 31, "width_of_hyperbolic_range_eV": 0.0, "absorption_of_a_small_sphere_in_water_um2_per_um3": {"400 to 700 nm": 16, "700 to 1350 nm": 4.9}, "mean_interband_ε2_from_800_to_2500_nm": 23}, "ground_state": {"method": "r²SCAN", "program": "dft", "energy_above_hull_meV_per_atom": 34, "magnetic_order": "none"}, "notes_on_the_results": {"notes": ["The free electrons' plasma energy is 2.42 eV (3.7 along b, 1.5 at 17° from a and 1.3 at 16° from c). The plasmon is given for light polarised in the direction in which the crystal conducts best. That polarisation's ε₁ first rises through zero at 1.25 eV, but with an ε₂ of 18 that is too damped to count as a plasmon. The lowest zero that is sharp, or has little loss, is the plasmon at 21.46 eV.", "Up to 8 eV, the mean ε₂ of the transitions between bands has local peaks of 23 at 1.5 eV and 12 at 4.9 eV. For light polarised in the direction in which the crystal conducts best, the ε₂ of the transitions between bands is already over 1 at 0.3 eV, the lowest energy that is looked at, so no onset is given. A clear window, in which it stays under 1 just above the plasmon, is looked for only where the plasmon lies under 5 eV.", "At 633 nm, by axis, ε is −0.30 + 22i at 41° from c, 0.08 + 16i along b and 8.5 + 19i at 41° from a. Depending on the polarisation, the reflectance runs from 48 to 55%, a contrast of 7 points.", "Between 0.5 and 5 eV, a small sphere of it in water absorbs with its most prominent peak at 2.62 eV, where its cross-section for each volume is 21 μm² per μm³ and ε is 0.06 + 8.4i for the polarisation that absorbs most. By 5 eV that cross-section has risen further, to 38. The sphere's plasmon needs ε₁ near −3.5 and a small ε₂.", "From 4.92 eV to 6.19 eV, ε₁ is negative for one polarisation and positive for another, and that is the widest of several such stretches. But to count as hyperbolic it has to be larger in size than ε₂ in both, and no such range is 0.05 eV wide. Within that stretch it comes nearest at 5.75 eV, where ε is −1.4 + 12i along b and 1.1 + 9.0i nearly perpendicular to the ab plane."]}, "run_times": {"this_property": ["r²SCAN single point with independent-particle optics (14 atoms, 264 k-points, 132-point k-mesh for the optics, 196 bands, k·p interpolation between the k-points): 94 s on 16 vCPUs (Intel Xeon)."]}}